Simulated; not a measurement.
{"formula": "ZnBeTe2", "space_group": "I-42d", "property": "dielectric response", "method": {"name": "r²SCAN perturbation theory for the field, and r²SCAN+rVV10 finite displacements for the vibrations, at 0 K", "program": "dft", "known_error": "In our tests against measurements, in r²SCAN, electronic permittivities of main-group and closed-shell compounds were typically 4% too high (65 crystals), and static ones under 20 were 4% off (85, mostly measured at room temperature)."}, "notes": ["The indices and the reflectance, at normal incidence, hold well below the gap and above the vibrations, and the polarisability is by Clausius and Mossotti's relation. A single permittivity is a mean over directions, and the single index and the reflectance follow from the mean electronic permittivity. The principal indices are listed lowest first, and the birefringence is their spread.", "Tensors have x along a and y in the plane of a and b, and a Born tensor is that of the atom at its site's listed position, with a row for each direction of the field.", "The listed frequencies are harmonic, at Γ and transverse, with each degenerate set given once. Stability away from Γ wasn't calculated.", "The static permittivity is for a cell that keeps its shape, so it leaves out any part from a piezoelectric strain.", "The values leave out spin–orbit coupling.", "The remaining notes are on the crystal's structure and ground state.", "The gap in r²SCAN+rVV10 is typically 20 to 30% too narrow, by our tests.", "With spin–orbit coupling a gap in r²SCAN+rVV10 is usually too narrow, so it needn't be nearer the real one than the gap without."], "values": {"static_permittivity": 9.37, "electronic_permittivity": 7.39, "ionic_permittivity": 1.98, "refractive_index": 2.72, "principal_refractive_indices": [2.699, 2.728, 2.728], "birefringence": 0.029, "reflectance_below_the_gap": 0.214, "electronic_polarisability_Å3_per_formula_unit": 16.3, "static_permittivity_tensor": [[9.42, 0, 0], [0, 9.42, 0], [0, 0, 9.28]], "electronic_permittivity_tensor": [[7.44, 0, 0], [0, 7.44, 0], [0, 0, 7.29]], "born_charges_e": [{"site": "Zn", "mean": 1.94, "tensor": [[1.99, -0.1, 0], [0.1, 1.99, 0], [0, 0, 1.85]]}, {"site": "Be", "mean": 1.5, "tensor": [[1.46, 0.11, 0], [-0.11, 1.46, 0], [0, 0, 1.58]]}, {"site": "Te", "mean": -1.72, "tensor": [[-1.72, 0, 0], [0, -1.73, 0.12], [0, 0.12, -1.71]]}], "infrared_active_frequencies_cm-1": [69, 96, 104, 182, 185, 185, 417, 431, 446], "permittivity_that_each_adds": [0.02, 0.14, 0.14, 0.39, 0.24, 0.32, 0.03, 0.28, 0.41], "other_optical_frequencies_cm-1": [94, 137, 138, 153, 189, 473], "highest_polar_longitudinal_frequency_cm-1": 465}, "structure": {"cell": {"a": 5.872, "c": 11.636}, "sites": [["Zn", "4a", 0, 0, 0], ["Be", "4b", 0, 0, 0.5], ["Te", "8d", 0.276, 0.25, 0.125]], "relaxed_in": "r²SCAN+rVV10", "starting_structure": "a calculated one from the Alexandria database"}, "ground_state": {"method": "r²SCAN+rVV10", "program": "dft", "energy_above_hull_meV_per_atom": 6, "magnetic_order": "none"}, "notes_on_the_results": {"notes": ["Of the 1.98 that the ions add to the mean permittivity, 0.41 comes from the vibration at 446 cm⁻¹ (kinetic energy 97% Be), 0.39 from that at 182 cm⁻¹ (73% Zn and 27% Te) and 0.32 from that at 185 cm⁻¹ (60% Zn and 40% Te). The lowest vibration that adds 0.1 or more is at 96 cm⁻¹ (65% Te and 31% Zn), and adds 0.14. The polar vibrations' mean frequency, weighted by what each adds and taken over inverse squares, is 180 cm⁻¹. That leaves out those under 96 cm⁻¹, which together add only 0.02.", "The lowest optical vibration's kinetic energy is 62% Te and 37% Zn, and the highest one's 98% Be."]}, "run_times": {"this_property": ["r²SCAN+rVV10 finite-difference Γ-point phonons with their ground state (8 atoms, 75 k-points): 35 s on 16 vCPUs (AMD EPYC).", "r²SCAN DFPT permittivity and Born charges with their ground state (8 atoms, 75 k-points, 7×7×7 k-mesh for the density and further k-points of its own for the field's response): 83 s on 4 vCPUs (AMD EPYC).", "Together these used 15 vCPU-minutes."]}}